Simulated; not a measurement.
{"formula": "K3Gd(PO4)2", "space_group": "P2_1/m", "property": "band gap", "method": {"name": "HSE06, without phonons or spin–orbit coupling", "program": "dft"}, "notes": ["The least direct gap is taken within one spin.", "HSE06's band edges were sought on its k-mesh, at points where the ground state's bands lie at or near their edges, and where its own levels pointed to a narrower gap. So a place that symmetry doesn't fix is usually taken from those bands, and is only rough.", "HSE06 with spin–orbit coupling isn't set up here for magnets.", "Coordinates of k are in the reciprocal axes of the conventional cell.", "The remaining notes are on the crystal's structure and ground state.", "r²SCAN can choose the wrong magnetic order, or give one to a crystal that really has none."], "caution": "The crystal's structure or ground state is in some doubt; see the notes after the results.", "structure": {"cell": {"a": 7.394, "b": 5.634, "c": 9.44, "beta": 90.82}, "sites": [["K", "2e", 0.0059, 0.25, 0.1906], ["K", "2e", 0.299, 0.25, 0.918], ["K", "2e", 0.8642, 0.25, 0.5908], ["Gd", "2e", 0.5064, 0.25, 0.2904], ["P", "2e", 0.3104, 0.25, 0.5734], ["P", "2e", 0.7321, 0.25, 0.9116], ["O", "2e", 0.2164, 0.25, 0.4258], ["O", "2e", 0.515, 0.25, 0.546], ["O", "2e", 0.6744, 0.25, 0.0684], ["O", "2e", 0.9374, 0.25, 0.8984], ["O", "4f", 0.2562, 0.0264, 0.6578], ["O", "4f", 0.3471, 0.5266, 0.1627]], "relaxed_in": "r²SCAN", "starting_structure": "a measured one from the Crystallography Open Database"}, "values": {"band_gap_eV": 6.81, "gap_type": "indirect", "valence_top_at": "near k = (0, 0.44, 0.5)", "conduction_bottom_at": "Γ", "least_direct_gap_eV": 6.88, "least_direct_gap_at": "Γ", "band_gap_with_spin_orbit_eV": null}, "ground_state": {"method": "r²SCAN", "program": "dft", "energy_above_hull_meV_per_atom": 0, "band_gap_eV": 4.51, "magnetic_order": "ferromagnetic", "kind_of_order_is_decided_in_this_method": false}, "notes_on_the_results": {"notes": ["Both edges belong to the majority spin.", "The remaining notes are on the crystal's structure and ground state.", "The magnetic order is undecided, since the lowest states are too close to rank with confidence."], "on_the_method": {"known_error": "In our tests on 19 crystals other than halides to which it gave over 6 eV, HSE06 missed the measured gap, mostly an edge of absorption, by 0.65 eV on average, and was usually too narrow."}}, "run_times": {"this_property": ["HSE06 single point with band energies (28 atoms, 18 k-points, bands at 10 k-points, spin-polarised): 91 s on 16 vCPUs (AMD EPYC)."]}}